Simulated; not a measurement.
{"series": "As on Mg's site in different crystals", "what_changes": "the host, in order of its band gap", "about": "These values are gathered from the members' own records, and the series may have further members that aren't given here. A pair of members is compared in the methods that have both. The methods disagree on it if two put it in opposite orders, each by more than any stated margin, and it's otherwise too close to tell if one is within that margin. Signs are counted likewise. A percentage is null where the mean size is within the margin. Agreement between methods doesn't show that they're right.", "quantities": [{"quantity": "the donor level, at which it stops being positive, in eV below the conduction-band bottom", "methods_and_checks": ["Each member is one guest atom in a supercell at one k-point, corrected for the cell's size, and usually by a larger cell in r²SCAN, which in narrow gaps has four. With VASP its structures were searched for in PBEsol and relaxed in r²SCAN, with rVV10 where that is named. The hybrids HSE06 and DD-RSH-CAM, in our DFT code, start mainly from those and from each other's, and r²SCAN's levels are set against HSE06's band edges, so the three aren't independent. Spin–orbit coupling is left out. Where an element has several sites, members may be on different ones. A value that isn't settled is left out, and the members' own records have further doubts. On 104 measured levels r²SCAN was 14% of the gap off on average, which passed our mark. It missed on 3d metals on a site and in Ge. On 105 measured levels HSE06 was 13% of the gap off on average, which passed our mark. It missed on 3d metals on a site, on interstitials and in Ge. On 98 measured levels DD-RSH-CAM was 16% of the gap off on average, which passed our mark. It missed on 3d metals on a site, on interstitials, in Ge, on single acceptors, on interstitial hydrogen and on 3d metals. The tests of the method as it's run here weren't blind: the calculation, and our rules for which values count, were refined after results on those cases had been seen, though nothing was fitted to them. In earlier blind tests against measurement, all three passed our mark on hydrogen and missed it on single donors, and r²SCAN passed it on 3d metals and missed it on single acceptors. A level in the gap is never negative, so the tally of signs says nothing here."], "members": [{"member": "MgZn7Se8 (F-43m)", "r²SCAN": 0.64, "HSE06": 0.62, "DD-RSH-CAM": 1.01}, {"member": "MgZn3Se4 (P-43m)", "r²SCAN": 0.74, "HSE06": 0.73, "DD-RSH-CAM": 1.12}, {"member": "Mg3CdTe4 (P-43m)", "r²SCAN+rVV10": 1.1, "HSE06": 1.1, "DD-RSH-CAM": 1.43}, {"member": "MgZnSe2 (P-4m2)", "r²SCAN+rVV10": 0.99, "HSE06": 0.95, "DD-RSH-CAM": 1.37}, {"member": "MgZnO2 (Pmc2_1)", "note": "None is counted, though there may be one, in r²SCAN. It isn't settled in HSE06 and DD-RSH-CAM."}, {"member": "MgO (Fm-3m)", "r²SCAN": 1.16, "HSE06": 1.21, "DD-RSH-CAM": 1.95}, {"member": "MgAl2O4 (Fd-3m)", "r²SCAN": 2.43, "HSE06": 2.55, "DD-RSH-CAM": 3.4}, {"member": "MgF2 (P4_2/mnm)", "r²SCAN": 3.38, "HSE06": 3.31, "DD-RSH-CAM": 5.17}], "agreement": {"margin": 0.05, "all methods": {"on_each_member's_sign": {"agree": 7, "disagree": 0}, "on_each_pair's_order": {"agree": 21, "disagree": 0}}, "DD-RSH-CAM against HSE06": {"on_each_member's_sign": {"agree": 7, "disagree": 0}, "on_each_pair's_order": {"agree": 21, "disagree": 0}, "mean_difference": 0.711, "mean_absolute_difference_as_percent_of_the_mean_size": 47.6, "mean_absolute_difference_in_changes_between_members_as_percent_of_their_mean_size": 49.0}, "r²SCAN against HSE06": {"on_each_member's_sign": {"agree": 5, "disagree": 0}, "on_each_pair's_order": {"agree": 10, "disagree": 0}, "mean_difference": -0.014, "mean_absolute_difference_as_percent_of_the_mean_size": 3.2, "mean_absolute_difference_in_changes_between_members_as_percent_of_their_mean_size": 6.2}, "r²SCAN+rVV10 against HSE06": {"on_each_member's_sign": {"agree": 2, "disagree": 0}, "on_each_pair's_order": {"agree": 1, "disagree": 0}, "mean_difference": 0.02, "mean_absolute_difference_as_percent_of_the_mean_size": 2.0, "mean_absolute_difference_in_changes_between_members_as_percent_of_their_mean_size": 26.7}}}, {"quantity": "the acceptor level, at which it turns negative, in eV above the valence-band top", "methods_and_checks": ["Each member is one guest atom in a supercell at one k-point, corrected for the cell's size, and usually by a larger cell in r²SCAN, which in narrow gaps has four. With VASP its structures were searched for in PBEsol and relaxed in r²SCAN, with rVV10 where that is named. The hybrids HSE06 and DD-RSH-CAM, in our DFT code, start mainly from those and from each other's, and r²SCAN's levels are set against HSE06's band edges, so the three aren't independent. Spin–orbit coupling is left out. Where an element has several sites, members may be on different ones. A value that isn't settled is left out, and the members' own records have further doubts. On 104 measured levels r²SCAN was 14% of the gap off on average, which passed our mark. It missed on 3d metals on a site and in Ge. On 105 measured levels HSE06 was 13% of the gap off on average, which passed our mark. It missed on 3d metals on a site, on interstitials and in Ge. On 98 measured levels DD-RSH-CAM was 16% of the gap off on average, which passed our mark. It missed on 3d metals on a site, on interstitials, in Ge, on single acceptors, on interstitial hydrogen and on 3d metals. The tests of the method as it's run here weren't blind: the calculation, and our rules for which values count, were refined after results on those cases had been seen, though nothing was fitted to them. In earlier blind tests against measurement, all three passed our mark on hydrogen and missed it on single donors, and r²SCAN passed it on 3d metals and missed it on single acceptors. A level in the gap is never negative, so the tally of signs says nothing here."], "members": [{"member": "MgZn7Se8 (F-43m)", "r²SCAN": 2.25, "HSE06": 2.28, "DD-RSH-CAM": 2.69}, {"member": "MgZn3Se4 (P-43m)", "r²SCAN": 2.26, "HSE06": 2.3, "DD-RSH-CAM": 2.75}, {"member": "Mg3CdTe4 (P-43m)", "r²SCAN+rVV10": 2.11, "HSE06": 2.05, "DD-RSH-CAM": 2.38}, {"member": "MgZnSe2 (P-4m2)", "r²SCAN+rVV10": 2.48, "HSE06": 2.45, "DD-RSH-CAM": 2.89}, {"member": "MgZnO2 (Pmc2_1)", "note": "None is counted, though there may be one, in r²SCAN. It isn't settled in HSE06 and DD-RSH-CAM."}, {"member": "MgO (Fm-3m)", "r²SCAN": 5.76, "HSE06": 5.68, "DD-RSH-CAM": 6.9}, {"member": "MgAl2O4 (Fd-3m)", "r²SCAN": 5.75, "HSE06": 5.58, "DD-RSH-CAM": 6.89}, {"member": "MgF2 (P4_2/mnm)", "r²SCAN": 7.51, "HSE06": 7.49, "DD-RSH-CAM": 10.55}], "agreement": {"margin": 0.05, "all methods": {"on_each_member's_sign": {"agree": 7, "disagree": 0}, "on_each_pair's_order": {"agree": 19, "disagree": 0, "too_close_to_tell": 2}}, "DD-RSH-CAM against HSE06": {"on_each_member's_sign": {"agree": 7, "disagree": 0}, "on_each_pair's_order": {"agree": 19, "disagree": 0, "too_close_to_tell": 2}, "mean_difference": 1.03, "mean_absolute_difference_as_percent_of_the_mean_size": 25.9, "mean_absolute_difference_in_changes_between_members_as_percent_of_their_mean_size": 40.8}, "r²SCAN against HSE06": {"on_each_member's_sign": {"agree": 5, "disagree": 0}, "on_each_pair's_order": {"agree": 8, "disagree": 0, "too_close_to_tell": 2}, "mean_difference": 0.04, "mean_absolute_difference_as_percent_of_the_mean_size": 1.5, "mean_absolute_difference_in_changes_between_members_as_percent_of_their_mean_size": 3.8}, "r²SCAN+rVV10 against HSE06": {"on_each_member's_sign": {"agree": 2, "disagree": 0}, "on_each_pair's_order": {"agree": 1, "disagree": 0}, "mean_difference": 0.045, "mean_absolute_difference_as_percent_of_the_mean_size": 2.0, "mean_absolute_difference_in_changes_between_members_as_percent_of_their_mean_size": 7.5}}}, {"quantity": "formation energy from the elements at 0 K, with the Fermi level in mid-gap, in eV", "methods_and_checks": ["The guest comes from its element at 0 K, and any atom that it replaces returns to its own, so no compound limits their chemical potentials. The Fermi level is in the middle of HSE06's gap, and each method has its own lowest charge there. The elements have r²SCAN's structures and magnetic orders in each method, but for weak moments and moves worth under 0.05 eV, and any change that r²SCAN found in a larger supercell is added in each. Unless it's noted otherwise, the r²SCAN and rev-vdW-DF2 values are VASP's, shifted by our DFT code's difference from it on single points in r²SCAN. The HSE06 value comes from the same code and supercells as its levels, with no dispersion forces. The rev-vdW-DF2 value comes from single points in VASP on r²SCAN's structures and spins, at each charge within 0.5 eV of the lowest in r²SCAN. HSE06's and rev-vdW-DF2's formation energies haven't been checked against measurements."], "members": [{"member": "MgZn7Se8 (F-43m)", "r²SCAN": 4.07, "HSE06": 4.04, "rev-vdW-DF2": 3.48}, {"member": "MgZn3Se4 (P-43m)", "r²SCAN": 4.02, "HSE06": 4.0, "rev-vdW-DF2": 3.41}, {"member": "Mg3CdTe4 (P-43m)", "r²SCAN+rVV10": 3.44, "HSE06": 3.48, "rev-vdW-DF2": 2.96}, {"member": "MgZnSe2 (P-4m2)", "r²SCAN+rVV10": 4.01, "HSE06": 4.0, "rev-vdW-DF2": 3.44}, {"member": "MgZnO2 (Pmc2_1)", "r²SCAN": 4.33, "rev-vdW-DF2": 4.04}, {"member": "MgO (Fm-3m)", "r²SCAN": 6.4, "HSE06": 6.28, "rev-vdW-DF2": 5.69}, {"member": "MgAl2O4 (Fd-3m)", "r²SCAN": 6.77, "HSE06": 6.75, "rev-vdW-DF2": 6.11}, {"member": "MgF2 (P4_2/mnm)", "r²SCAN": 7.38, "HSE06": 7.19, "rev-vdW-DF2": 6.61}], "agreement": {"margin": 0.1, "all methods": {"on_each_member's_sign": {"agree": 8, "disagree": 0}, "on_each_pair's_order": {"agree": 23, "disagree": 0, "too_close_to_tell": 3}}, "HSE06 against rev-vdW-DF2": {"on_each_member's_sign": {"agree": 7, "disagree": 0}, "on_each_pair's_order": {"agree": 18, "disagree": 0, "too_close_to_tell": 3}, "mean_difference": 0.577, "mean_absolute_difference_as_percent_of_the_mean_size": 12.7, "mean_absolute_difference_in_changes_between_members_as_percent_of_their_mean_size": 2.4}, "r²SCAN against rev-vdW-DF2": {"on_each_member's_sign": {"agree": 6, "disagree": 0}, "on_each_pair's_order": {"agree": 14, "disagree": 0, "too_close_to_tell": 1}, "mean_difference": 0.605, "mean_absolute_difference_as_percent_of_the_mean_size": 12.4, "mean_absolute_difference_in_changes_between_members_as_percent_of_their_mean_size": 11.0}, "r²SCAN+rVV10 against rev-vdW-DF2": {"on_each_member's_sign": {"agree": 2, "disagree": 0}, "on_each_pair's_order": {"agree": 1, "disagree": 0}, "mean_difference": 0.525, "mean_absolute_difference_as_percent_of_the_mean_size": 16.4, "mean_absolute_difference_in_changes_between_members_as_percent_of_their_mean_size": 18.7}}}]}